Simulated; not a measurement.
{"formula": "Sc6As3SeS2", "space_group": "C2/m", "property": "optical response and colour of a metal", "method": {"name": "r²SCAN", "program": "dft", "known_error": "In our tests on 21 metals, its reflectance near 633 nm missed the measured one by 4 percentage points in the median, but by 19 to 28 in copper, TiN and AuAl₂, and in an earlier test by 38 in VN."}, "notes": ["The spectrum is that of independent particles, without local fields or spin–orbit coupling. The free electrons' damping isn't calculated, but taken as 0.1 eV. The transitions between bands are smeared by 0.1 eV, and their lifetimes, which would smooth peaks and dips, are left out.", "A reflectance is a flat surface's at normal incidence, and the colour is that of its mirror reflection in daylight. They and ε are means over polarisations. The film is free-standing and has that mean ε, and the sunlight is AM1.5G. The sphere is far smaller than the wavelength, and a value for a range is a mean over photon energy.", "The lowest plasmon is taken as the first energy at which ε₁ rises through zero with an ε₂ under 2, or under 5 if that zero is sharp. The strongest peak of energy loss can lie far higher."], "structure": {"cell": {"a": 16.61, "b": 3.811, "c": 7.629, "beta": 103.21}, "sites": [["Sc", "4i", 0.1675, 0, 0.0827], ["Sc", "4i", 0.1709, 0, 0.5864], ["Sc", "4i", 0.4988, 0, 0.2401], ["As", "2a", 0, 0, 0], ["As", "4i", 0.3349, 0, 0.6673], ["Se", "2c", 0, 0, 0.5], ["S", "4i", 0.3326, 0, 0.1662]], "relaxed_in": "r²SCAN", "starting_structure": "a calculated one from the Alexandria database"}, "values": {"unscreened_plasma_energy_of_free_electrons_eV": 4.46, "least_unscreened_plasma_energy_over_polarisations_eV": 4.18, "polarisation_of_plasmon_and_onset": "in the direction in which the crystal conducts best", "lowest_plasmon_eV": 1.44, "interband_onset_eV": null, "width_of_clear_window_above_plasmon_eV": 0.0, "reflectance_percent": {"450 nm": 32, "550 nm": 28, "633 nm": 25, "650 nm": 24}, "permittivity_at_633_nm": {"ε1": 5.5, "ε2": 5.2}, "interband_ε2": {"0.5 eV": 6.7, "0.75 eV": 2.3, "1 eV": 1.3, "1.25 eV": 1.1, "1.5 eV": 2.3, "2 eV": 5.1, "3 eV": 7.8, "5 eV": 8.1}, "colour_CIELAB": {"L*": 60, "a*": -2, "b*": -5, "C*": 5}, "sunlight_absorbed_by_an_opaque_piece_percent": 56, "daylight_through_a_10_nm_film_percent": 53, "width_of_hyperbolic_range_eV": 0.0, "absorption_of_a_small_sphere_in_water_um2_per_um3": {"400 to 700 nm": 13, "700 to 1350 nm": 19}, "mean_interband_ε2_from_800_to_2500_nm": 2.1}, "ground_state": {"method": "r²SCAN", "program": "dft", "energy_above_hull_meV_per_atom": 12, "magnetic_order": "none"}, "notes_on_the_results": {"notes": ["The free electrons' plasma energy is 4.46 eV (4.8 along a, 4.4 along b and 4.2 perpendicular to the ab plane). The plasmon is given for light polarised in the direction in which the crystal conducts best. With the transitions between bands, the lowest plasmon lies at 1.44 eV, where that polarisation's ε₁ rises through zero and ε₂, with the free electrons' part, is 2.5. With such a loss a zero counts only if its width is under a fifth of its energy, and this one's width is 0.27 eV, which depends on the assumed damping.", "Up to 8 eV, the mean ε₂ of the transitions between bands has a local peak of 8.5 at 3.3 eV. For light polarised in the direction in which the crystal conducts best, the ε₂ of the transitions between bands is already over 1 at 0.3 eV, the lowest energy that is looked at, so no onset is given. It is over 1 at the plasmon, so no clear window, in which it would stay under 1, opens there.", "Between 0.5 and 5 eV, a small sphere of it in water absorbs with its most prominent peak at 1.29 eV, where its cross-section for each volume is 66 μm² per μm³ and ε is −3.3 + 1.9i for the polarisation that absorbs most. The sphere's plasmon needs ε₁ near −3.5 and a small ε₂.", "From 5.71 eV to 7.18 eV, ε₁ is negative for one polarisation and positive for another, and that is the widest of several such stretches. But to count as hyperbolic it has to be larger in size than ε₂ in both, and no such range is 0.05 eV wide. Within that stretch it comes nearest at 5.92 eV, where ε is −0.45 + 7.4i at 48° from a and 1.6 + 6.7i at 35° from c."]}, "run_times": {"this_property": ["r²SCAN single point with independent-particle optics (12 atoms, 288 k-points, 144-point k-mesh for the optics, 169 bands, k·p interpolation between the k-points): 57 s on 16 vCPUs (AMD EPYC)."]}}